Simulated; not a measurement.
{"formula": "Zn3Mn3O8", "space_group": "C2/m", "property": "magnetic ground state among collinear orders", "method": {"name": "r²SCAN+U (U = 1.7 eV on Mn)", "program": "dft", "known_error": "On oxides and halides with a U in our tests, it told rightly whether a magnet has a net moment or is an antiferromagnet in 158 of 184, missed measured ordered moments by 0.3 μB on average, and gave an order to 10 of 11 that really have none. Its competing phases and elements may have used one too. Put on one zero, their energies agreed within 0.13 meV per atom in nine of ten, but about one magnetic run in fifty ended in another state."}, "notes": ["The moments are spins alone, and a site's is that within a sphere whose radius is about 0.4 of its atom's shortest bond.", "A label such as Mn1 counts that element's sites, in the structure's order.", "In our tests on oxides, the gap in r²SCAN with a U missed measured ones by 0.5 eV on average, and was about as often too wide as too narrow."], "caution": "Some of these results are doubtful; see the notes after them.", "values": {"magnetic_order": "ferromagnetic", "kind_of_order_is_decided_in_this_method": true, "net_moment_μB_per_formula_unit": 11.0, "magnetisation_T": 0.87, "site_moments_μB": {"Mn1": 2.71, "Mn2": 3.37, "O1": 0.1, "O3": -0.03}, "list_of_orders": [{"order": "parallel spins", "energy_meV_per_magnetic_atom": 0}, {"order": "spins opposed in none of the Mn1–Mn2 pairs at 2.97 Å, none of the Mn2–Mn2 pairs at 2.99 Å and all at 5.05 Å", "energy_meV_per_magnetic_atom": 1.9}, {"order": "spins opposed in half of the Mn1–Mn2 pairs at 2.97 Å, none of the Mn2–Mn2 pairs at 2.99 Å and all at 5.05 Å", "energy_meV_per_magnetic_atom": 17.6}, {"order": "spins opposed in all of the Mn1–Mn2 pairs at 2.97 Å, none of the Mn2–Mn2 pairs at 2.99 Å and none at 5.05 Å", "energy_meV_per_magnetic_atom": 31}]}, "structure": {"cell": {"a": 10.11, "b": 5.973, "c": 6.009, "beta": 125.43}, "sites": [["Zn", "2a", 0, 0, 0], ["Zn", "4i", 0.3747, 0, 0.6008], ["Mn", "2c", 0, 0, 0.5], ["Mn", "4e", 0.25, 0.25, 0], ["O", "4i", 0.2311, 0, 0.718], ["O", "4i", 0.2462, 0, 0.1993], ["O", "8j", 0.0135, 0.2259, 0.7434]], "relaxed_in": "r²SCAN+U (U = 1.7 eV on Mn)", "starting_structure": "a guess, made by putting other elements into another crystal's structure, and relaxing or resizing it with learned potentials"}, "ground_state": {"method": "r²SCAN+U", "program": "dft", "energy_above_hull_meV_per_atom": 15}, "notes_on_the_results": {"notes": ["By their coarse meshes of k-points, the list's energies can be several meV off.", "This is the lowest state found from ten collinear starts. The list's distances and energies, per Mn, are from rougher runs with fewer k-points, on the structure relaxed from parallel spins. With the full k-points, and relaxed only where that promised a gain, the best other state lies 1.9 meV per Mn higher. The gap depends on the magnetic order: on the k-points of the final runs in r²SCAN+U, an order with opposed spins at +1.9 meV per Mn has a gap about 0.4 eV wider than the given order's. The list leaves out further states, from +18.2 up.", "The electrons with a U may settle in several states, and this is the lowest that a search found in this cell."]}}